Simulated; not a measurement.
{"formula": "BaSr2CaSe4", "space_group": "P2/m", "property": "electric field gradients and quadrupole couplings", "method": {"name": "r²SCAN+rVV10", "program": "dft", "known_error": "In our tests on 74 crystals, 83 quadrupole couplings of various elements lay typically 10% from the measured ones, and within 25% four times in five, though small ones can be far off."}, "notes": ["The gradients are for atoms at rest. Vzz is the tensor's principal value of largest size. A coupling is the size of eQVzz/h, for the isotope's tabulated quadrupole moment Q (Stone, IAEA, INDC(NDS)-0833, 2021). A site's number counts its element's sites in the structure's order.", "The remaining notes are on the crystal's structure and ground state.", "The gap in r²SCAN+rVV10 is typically 20 to 30% too narrow, by our tests."], "values": {"sites": {"Ba": {"Vzz_1e21_V_per_m2": -1.93, "asymmetry": 0.2, "Vzz_axis": "at 53° to its shortest bond (to Se)", "isotope": "137Ba", "quadrupole_coupling_size_MHz": 11.0, "highest_NQR_line_MHz": 5.54}, "Sr1": {"Vzz_1e21_V_per_m2": -0.76, "asymmetry": 0.07, "isotope": "87Sr", "quadrupole_coupling_size_MHz": 5.63, "highest_NQR_line_MHz": 0.937}, "Sr2": {"Vzz_1e21_V_per_m2": 0.85, "asymmetry": 0.28, "isotope": "87Sr", "quadrupole_coupling_size_MHz": 6.28, "highest_NQR_line_MHz": 1.04}, "Ca": {"Vzz_1e21_V_per_m2": 0.27, "asymmetry": 0.36, "isotope": "43Ca", "quadrupole_coupling_size_MHz": 0.263, "highest_NQR_line_MHz": 0.056}, "Se1": {"Vzz_1e21_V_per_m2": -5.79, "asymmetry": 0.02}, "Se2": {"Vzz_1e21_V_per_m2": 5.75, "asymmetry": 0.04}}}, "structure": {"cell": {"a": 7.671, "b": 4.43, "c": 7.68, "beta": 109.43}, "sites": [["Ba", "1a", 0, 0, 0], ["Sr", "1e", 0.5, 0.5, 0], ["Sr", "1g", 0.5, 0, 0.5], ["Ca", "1f", 0, 0.5, 0.5], ["Se", "2m", 0.2462, 0, 0.737], ["Se", "2n", 0.2553, 0.5, 0.2639]], "relaxed_in": "r²SCAN+rVV10", "starting_structure": "a calculated one from the Alexandria database"}, "ground_state": {"method": "r²SCAN+rVV10", "program": "dft", "energy_above_hull_meV_per_atom": 40, "magnetic_order": "none"}, "run_times": {"this_property": ["r²SCAN+rVV10 single point with electric field gradients (8 atoms, 144 k-points): 21 s on 4 vCPUs (AMD EPYC)."]}}